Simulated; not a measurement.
{"material": "amorphous SiO₂/largely crystalline HfO₂ with an oxide layer of 75% Nb and 25% Dy", "family": "dipole layers between amorphous silica and largely crystalline hafnia", "design": {"dopant": "Dy", "codopant": "Nb", "share": 75}, "added_cations_1e14_per_cm2": {"Dy": 1.81, "Nb": 5.44}, "method": "Learned potentials made this structure. NEP89 quenched the two films, and PET-MAD relaxed them, and then, with every mass set to 25 u, melted the middle of the stack at 5000 K, held it at 3200 K for 4.5 ps, cooled it to 1400 K in 9 ps and then to 100 K, and relaxed it. r²SCAN in our DFT code at 500 eV (PAW, Γ point, dipole correction) then relaxed it for up to 12 steps, towards 0.12 eV/Å. Atoms tagged 0 stayed where the potentials put them, and those tagged 2 moved as one body. The undoped stacks' and crystalline oxides' values were calculated beforehand in our DFT code, with the same PAW files. A threshold shift is the vacuum step of a blank, which is the same stack with a layer of HfO₂, less this stack's. The learned potential is poor for open 4f shells, so it melted Y in place of Dy, and only the DFT relaxation tells the two apart. There Dy is trivalent, with its 4f electrons held in the core, so their levels are left out of the gap.", "check_against_measurements": "This method missed its check: for six elements, differences between mean shifts were 0.32 V off, where 0.25 was allowed and predicting no change gives 0.44. That supports a large change's direction, and not its size. The other quantities are unchecked. Measured with Dy alone, in other stacks: about −0.25 V from a 1 nm cap, of which an unknown share reached the interface (Van Elshocht et al., Journal of Vacuum Science and Technology B 27, 209, 2009). No measured shift was compared for Nb.", "limits": "There is no silicon channel, gate metal or fixed charge, and the layer was put at the interface by hand. The potentials have no explicit long-range electrostatics. PET-MAD's energies favour large dipoles more than r²SCAN's do, so it probably exaggerates differences between layers. The slab's free faces can set its gap. The melt's height is fixed by an assumed volume for each oxide, which the added thickness mostly repeats.", "note": "This is one small glass. Its step scatters from glass to glass by 0.6 to 1.2 V, depending on the layer, so only the mean of many is a prediction. A state's shares are as our DFT code divides it among the atoms, and another division would give other shares.", "caution": "Some of these results are doubtful; see the notes after them.", "zero_of_the_shifts": "The blank only adds HfO₂ to HfO₂, which should shift nothing, yet its vacuum step lies 0.26 ± 0.05 V from that of the stack with no layer, for an unknown cause. So the zero of these shifts is unsure by about that much, and those from the blank were mostly more negative than the measured ones. This layer's mean shift is negative from the blank and positive from the stack with no layer, so the calculation doesn't show which way it moves a threshold.", "threshold_shift_of_all_cells_V": {"mean": -0.151, "standard_error": 0.07, "cells": 128, "mean_from_the_stack_with_no_layer": 0.113}, "r2SCAN": {"vacuum_step_hafnia_less_silica_eV": -0.237, "slab_gap_eV": 2.796, "highest_filled_state_shares": {"O": 0.95, "Si": 0.0, "Hf": 0.05, "Nb": 0.0, "Dy": 0.0}, "lowest_empty_state_shares": {"O": 0.3, "Si": 0.01, "Hf": 0.01, "Nb": 0.67, "Dy": 0.0}, "threshold_shift_V": -1.617, "largest_force_left_eV_per_angstrom": 0.082, "dopants": {"Dy": {"effective_coordination_number": 5.21, "oxygen_bond_angstrom": 2.255, "share_of_its_oxygens_on_Si": 0.45, "share_of_its_oxygens_on_Hf": 0.18}, "Nb": {"effective_coordination_number": 4.92, "oxygen_bond_angstrom": 1.928, "share_of_its_oxygens_on_Si": 0.24, "share_of_its_oxygens_on_Hf": 0.48}}, "Si_O_Si_bridges": 43, "oxygens_on_one_Si": 10, "O_O_bonds": 0}, "structure_from_the_learned_potentials": {"cell_angstrom": [10.5, 10.5, 30.0], "elements": "O O O O O O O O O O Si O O Si O Si O Si Si Si O O Si O Si Si O O O O O O O O O Si Si Si Si O O O O Si Si Si Si O O O O O O Si O Si Si Si O Si Si O O O Si O O O O O O O Hf O O Hf O O O Hf Hf O Hf O Hf Hf Hf Hf O Hf O O Hf O O O Hf Hf Hf O O O O O O O O O O O O Hf Hf O Hf Hf O O O Hf O O Hf O O O O O Hf O O O O O O Hf O O Hf O O O O Hf Nb Nb Dy O O O O O O O O Dy O Nb O O O O O O O Nb O Nb Nb O", "tags": "00000010100110011001011100111000000101111111001101010010101110101011111111121122221111221121212211222221111222121122121111112121212212212211222211111111111111111111111111", "positions_angstrom": [[5.554, 1.892, 6.389], [6.562, 4.452, 5.881], [10.26, 9.547, 7.826], [0.335, 1.472, 8.945], [4.855, 10.169, 7.754], [3.696, 0.195, 5.413], [8.968, 2.54, 11.616], [0.95, 10.071, 5.5], [3.209, 8.84, 10.677], [6.982, 8.707, 7.854], [5.445, 3.518, 6.683], [1.382, 6.854, 17.87], [1.501, 2.916, 11.918], [2.313, 3.588, 6.317], [0.058, 5.784, 8.092], [3.493, 7.486, 9.807], [2.924, 4.912, 12.641], [0.138, 5.9, 6.478], [1.889, 1.726, 8.549], [4.055, 6.125, 12.464], [4.656, 7.613, 8.659], [2.111, 7.088, 9.065], [8.814, 3.36, 13.018], [8.084, 3.678, 9.493], [2.177, 0.62, 5.873], [10.296, 10.442, 9.155], [6.41, 3.212, 11.499], [1.092, 8.143, 12.201], [3.756, 1.698, 12.569], [8.821, 9.131, 5.796], [3.919, 3.954, 6.225], [5.776, 3.847, 8.273], [0.394, 7.495, 6.128], [2.238, 0.575, 7.481], [6.264, 9.827, 5.613], [2.472, 1.624, 11.581], [7.304, 8.705, 6.241], [3.471, 10.48, 17.203], [0.841, 6.15, 9.411], [8.025, 4.762, 12.693], [8.904, 10.173, 10.014], [6.567, 5.547, 10.435], [1.824, 0.216, 12.086], [1.64, 4.511, 11.709], [7.601, 5.665, 6.323], [6.919, 4.729, 9.077], [7.379, 10.392, 10.608], [9.378, 6.642, 18.637], [7.612, 5.646, 7.946], [3.942, 6.367, 10.864], [9.173, 5.46, 5.877], [5.865, 9.795, 14.644], [2.057, 3.175, 7.864], [10.387, 9.056, 6.284], [0.891, 9.63, 9.999], [5.102, 0.3, 6.269], [6.601, 4.78, 11.888], [5.566, 8.991, 8.619], [1.503, 4.851, 10.158], [1.764, 9.311, 11.282], [7.666, 2.616, 10.62], [7.103, 7.134, 5.786], [3.866, 7.371, 13.402], [1.957, 2.213, 5.451], [10.454, 6.986, 12.027], [1.336, 4.87, 5.967], [6.165, 9.409, 10.099], [5.453, 5.377, 12.808], [10.103, 3.619, 13.976], [10.255, 6.8, 10.43], [2.731, 1.639, 9.965], [9.151, 7.258, 12.896], [9.721, 10.43, 17.231], [7.285, 0.138, 12.235], [5.122, 7.142, 20.882], [1.277, 7.199, 23.055], [8.039, 2.387, 14.052], [8.186, 4.456, 20.328], [8.276, 5.833, 24.531], [10.027, 4.534, 24.159], [4.779, 1.95, 23.058], [4.779, 5.83, 24.527], [8.559, 2.893, 19.158], [8.334, 9.578, 20.93], [1.165, 2.839, 18.092], [6.513, 5.682, 20.481], [6.525, 9.782, 24.157], [6.529, 4.537, 24.158], [8.439, 3.394, 17.255], [6.788, 0.503, 20.387], [6.525, 8.31, 22.765], [0.068, 4.028, 19.316], [1.276, 1.948, 23.059], [10.28, 9.013, 18.873], [1.275, 8.639, 24.58], [8.275, 0.58, 24.534], [1.766, 8.262, 19.505], [10.034, 0.206, 20.518], [10.025, 9.784, 24.158], [3.028, 3.059, 22.773], [10.027, 3.06, 22.772], [8.274, 8.639, 24.577], [4.78, 3.39, 24.584], [3.609, 9.167, 19.967], [0.991, 6.937, 20.785], [2.729, 6.238, 15.683], [8.446, 1.688, 20.913], [4.773, 0.58, 24.53], [10.027, 8.309, 22.768], [3.027, 8.311, 22.768], [8.403, 0.79, 15.878], [8.276, 7.198, 23.052], [9.927, 5.692, 20.375], [6.156, 9.351, 19.434], [4.776, 7.198, 23.053], [3.028, 4.534, 24.16], [1.108, 1.605, 21.038], [1.277, 5.829, 24.528], [2.964, 3.09, 14.93], [4.665, 2.701, 18.938], [8.315, 6.972, 20.912], [0.586, 3.992, 16.52], [9.399, 2.672, 15.747], [6.662, 6.973, 18.886], [8.278, 3.391, 24.584], [8.246, 10.443, 18.644], [10.024, 5.781, 22.572], [6.662, 2.105, 19.088], [8.277, 1.947, 23.059], [4.774, 1.415, 20.698], [1.276, 3.388, 24.587], [3.019, 0.532, 22.573], [2.731, 2.278, 19.328], [3.027, 5.783, 22.573], [10.022, 0.532, 22.574], [2.773, 0.569, 20.466], [4.776, 8.638, 24.581], [6.524, 0.532, 22.573], [8.163, 8.388, 19.249], [5.266, 4.439, 19.649], [1.274, 0.579, 24.532], [6.528, 5.782, 22.57], [6.529, 3.061, 22.77], [3.025, 9.785, 24.158], [3.897, 1.616, 14.498], [10.26, 7.391, 17.012], [4.711, 7.938, 15.288], [2.203, 10.404, 18.24], [7.064, 1.323, 9.915], [3.147, 4.037, 17.725], [0.567, 5.503, 12.508], [10.185, 1.485, 18.828], [9.9, 6.458, 15.409], [4.229, 9.02, 17.3], [6.749, 7.125, 14.773], [1.444, 4.738, 14.732], [4.831, 6.616, 17.231], [7.203, 0.423, 14.203], [3.184, 0.136, 15.554], [8.5, 8.342, 16.794], [0.353, 1.506, 16.506], [4.421, 1.261, 17.493], [1.261, 9.662, 20.837], [3.286, 6.818, 19.203], [8.51, 9.448, 14.222], [3.142, 5.873, 17.475], [5.676, 1.838, 14.685], [8.432, 7.684, 14.668], [4.915, 7.92, 19.06], [0.417, 8.988, 16.328]]}, "structure_after_r2SCAN": {"cell_angstrom": [10.5, 10.5, 30.0], "elements": "O O O O O O O O O O Si O O Si O Si O Si Si Si O O Si O Si Si O O O O O O O O O Si Si Si Si O O O O Si Si Si Si O O O O O O Si O Si Si Si O Si Si O O O Si O O O O O O O Hf O O Hf O O O Hf Hf O Hf O Hf Hf Hf Hf O Hf O O Hf O O O Hf Hf Hf O O O O O O O O O O O O Hf Hf O Hf Hf O O O Hf O O Hf O O O O O Hf O O O O O O Hf O O Hf O O O O Hf Nb Nb Dy O O O O O O O O Dy O Nb O O O O O O O Nb O Nb Nb O", "tags": "00000010100110011001011100111000000101111111001101010010101110101011111111121122221111221121212211222221111222121122121111112121212212212211222211111111111111111111111111", "positions_angstrom": [[5.554, 1.892, 6.389], [6.562, 4.452, 5.881], [10.26, 9.547, 7.826], [0.335, 1.472, 8.945], [4.855, 10.169, 7.754], [3.696, 0.195, 5.413], [8.972, 2.463, 11.549], [0.95, 10.071, 5.5], [3.206, 8.819, 10.667], [6.982, 8.707, 7.854], [5.445, 3.518, 6.683], [1.566, 6.63, 17.653], [1.607, 2.861, 11.929], [2.313, 3.588, 6.317], [0.058, 5.784, 8.092], [3.501, 7.468, 9.804], [3.056, 4.808, 12.571], [0.138, 5.9, 6.478], [1.889, 1.726, 8.549], [4.114, 6.084, 12.424], [4.656, 7.613, 8.659], [2.124, 7.049, 9.063], [8.859, 3.239, 12.978], [8.071, 3.643, 9.452], [2.177, 0.62, 5.873], [10.296, 10.442, 9.155], [6.419, 3.201, 11.465], [1.117, 8.101, 12.193], [3.871, 1.516, 12.49], [8.821, 9.131, 5.796], [3.919, 3.954, 6.225], [5.776, 3.847, 8.273], [0.394, 7.495, 6.128], [2.238, 0.575, 7.481], [6.264, 9.827, 5.613], [2.544, 1.552, 11.565], [7.304, 8.705, 6.241], [3.567, 10.219, 17.092], [0.869, 6.095, 9.411], [8.076, 4.656, 12.707], [8.9, 10.171, 9.986], [6.638, 5.545, 10.447], [1.816, 0.185, 12.077], [1.742, 4.451, 11.668], [7.601, 5.665, 6.323], [6.919, 4.729, 9.077], [7.381, 10.359, 10.594], [9.533, 6.342, 18.537], [7.612, 5.646, 7.946], [3.983, 6.334, 10.827], [9.173, 5.46, 5.877], [5.906, 9.651, 14.583], [2.057, 3.175, 7.864], [10.387, 9.056, 6.284], [0.882, 9.612, 9.994], [5.102, 0.3, 6.269], [6.665, 4.753, 11.891], [5.566, 8.991, 8.619], [1.546, 4.78, 10.121], [1.757, 9.279, 11.276], [7.654, 2.581, 10.579], [7.103, 7.134, 5.786], [3.871, 7.337, 13.334], [1.957, 2.213, 5.451], [10.527, 6.898, 12.045], [1.336, 4.87, 5.967], [6.16, 9.381, 10.098], [5.53, 5.388, 12.798], [10.171, 3.479, 13.898], [10.297, 6.715, 10.451], [2.753, 1.602, 9.942], [9.216, 7.121, 12.896], [9.816, 10.193, 17.132], [7.322, 0.057, 12.216], [5.226, 6.815, 20.75], [1.375, 6.83, 22.939], [8.122, 2.229, 14.005], [8.295, 4.123, 20.21], [8.375, 5.465, 24.414], [10.125, 4.166, 24.043], [4.878, 1.581, 22.942], [4.878, 5.462, 24.411], [8.658, 2.556, 19.057], [8.441, 9.234, 20.82], [1.296, 2.538, 18.004], [6.64, 5.355, 20.363], [6.623, 9.414, 24.041], [6.628, 4.169, 24.042], [8.55, 3.152, 17.184], [6.892, 0.17, 20.276], [6.624, 7.942, 22.649], [0.199, 3.708, 19.221], [1.374, 1.58, 22.943], [10.401, 8.706, 18.736], [1.374, 8.27, 24.464], [8.373, 0.212, 24.418], [1.869, 7.925, 19.42], [10.142, -0.124, 20.408], [10.123, 9.416, 24.042], [3.126, 2.691, 22.657], [10.126, 2.692, 22.655], [8.372, 8.271, 24.461], [4.879, 3.022, 24.468], [3.702, 8.852, 19.843], [1.103, 6.584, 20.664], [2.917, 5.929, 15.551], [8.553, 1.35, 20.802], [4.872, 0.212, 24.413], [10.125, 7.941, 22.652], [3.125, 7.943, 22.651], [8.462, 0.608, 15.833], [8.375, 6.83, 22.936], [10.036, 5.348, 20.277], [6.278, 9.027, 19.302], [4.874, 6.83, 22.937], [3.126, 4.166, 24.044], [1.199, 1.266, 20.908], [1.376, 5.461, 24.412], [3.01, 2.764, 14.849], [4.776, 2.402, 18.834], [8.422, 6.63, 20.794], [0.692, 3.735, 16.436], [9.514, 2.482, 15.674], [6.79, 6.639, 18.774], [8.376, 3.023, 24.468], [8.37, 10.166, 18.578], [10.122, 5.413, 22.456], [6.766, 1.786, 18.987], [8.375, 1.579, 22.943], [4.883, 1.074, 20.573], [1.375, 3.019, 24.471], [3.118, 0.164, 22.457], [2.854, 2.006, 19.258], [3.125, 5.415, 22.457], [10.121, 0.163, 22.458], [2.877, 0.252, 20.35], [4.875, 8.27, 24.465], [6.622, 0.164, 22.457], [8.272, 8.063, 19.146], [5.386, 4.158, 19.482], [1.372, 0.211, 24.416], [6.627, 5.414, 22.454], [6.628, 2.692, 22.654], [3.124, 9.417, 24.042], [4.006, 1.335, 14.426], [10.387, 7.141, 16.937], [4.799, 7.758, 15.223], [2.306, 10.182, 18.132], [7.034, 1.285, 9.902], [3.258, 3.731, 17.599], [0.703, 5.438, 12.503], [10.3, 1.181, 18.714], [9.969, 6.233, 15.351], [4.337, 8.771, 17.225], [6.818, 6.957, 14.736], [1.577, 4.464, 14.653], [4.963, 6.374, 17.143], [7.274, 0.275, 14.189], [3.274, -0.172, 15.443], [8.572, 8.089, 16.724], [0.442, 1.263, 16.393], [4.509, 1.018, 17.334], [1.367, 9.326, 20.729], [3.386, 6.481, 19.092], [8.552, 9.284, 14.18], [3.297, 5.573, 17.352], [5.762, 1.693, 14.644], [8.498, 7.523, 14.68], [5.029, 7.594, 18.96], [0.454, 8.756, 16.188]]}, "notes_on_the_results": {"known_limit": "Where our DFT code holds a lanthanide's 4f shell in the core, it uses pslibrary's PAW files with an added f projector. That projector was set by agreement with VASP, so a repeat in VASP isn't wholly independent. "}, "run_times": ["melt and quench of 2 cells with the learned potential PET-MAD, 64 runs (170 atoms): 2,602 to 6,623 s each on 4 vCPUs (AMD EPYC, Intel Xeon).", "r²SCAN relaxation in our DFT code, 128 runs (170 atoms): 112 to 731 s each on 16 vCPUs (AMD EPYC, Intel Xeon).", "HSE06 single point in our DFT code, 4 runs (170 atoms): 587 to 910 s each on 16 vCPUs (AMD EPYC, Intel Xeon)."]}